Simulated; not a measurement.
{"formula": "Li5TlO4", "space_group": "P4_2/nmc", "property": "point defect", "of": {"defect": "F on O's site", "site": ["O", "8g", 0.25, 0.1338, 0.9117]}, "method": {"name": "HSE06 supercell at one k-point, with the atoms held where r²SCAN left them after a search in PBEsol, and corrected for its size", "program": "VASP 6.6.1, with our DFT code for the band gap and the permittivities, and pydefect 0.10.1 for the correction"}, "notes": ["Charges from +1 to −1 were calculated, in a supercell of 160 atoms whose images lie 9.4 Å apart. There, at one mean-value k-point, away from Γ, VASP relaxed twelve defect structures with PBEsol, and then, with r²SCAN, the best at each charge that the defect held. A relaxation stops, often at its first step in the second functional, once it is predicted to gain under 4 meV more in the first or 8 meV in the second, and that gain is counted. One that runs out of steps may have up to 50 meV left. The size correction (after Kumagai and Oba) uses a static permittivity of 9.1 to 12.4 by axis. Of three sites it is on the one that is lowest at a charge of +1, by 0.13 and 0.19 eV in PBEsol. Its other charges were started only there, and on another site its levels may differ.", "Only the nearest neighbours are listed, so longer bonds may be left out.", "In such a compound of Tl, HSE06's gap may be too wide as well as too narrow, and the levels' depths err with it.", "The remaining notes are on the crystal's structure and ground state.", "The gap in r²SCAN is typically 20 to 30% too narrow, by our tests."], "caution": "Some of these results are doubtful; see the notes after them.", "structure": {"origin_choice": 2, "cell": {"a": 13.197, "c": 4.707}, "sites": [["Li", "2a", 0.75, 0.25, 0.75], ["Li", "2b", 0.75, 0.25, 0.25], ["Li", "4d", 0.25, 0.25, 0.1543], ["Li", "8f", -0.0113, 0.0113, 0.25], ["Li", "8f", 0.1204, 0.8796, 0.25], ["Li", "16h", 0.11, 0.1413, 0.6849], ["Tl", "8g", 0.25, 0.5231, 0.7113], ["O", "8g", 0.25, 0.1338, 0.9117], ["O", "8g", 0.25, 0.6359, 0.0238], ["O", "16h", 0.0101, 0.1143, 0.9699]], "relaxed_in": "r²SCAN", "starting_structure": "a measured one from the Crystallography Open Database"}, "values": {"host_band_gap_eV": 3.3, "stable_charges": [1, 0], "further_charges_may_be_stable": true, "transition_levels": [{"charges": "+1/0", "above_valence_band_eV": null, "below_conduction_band_eV": null}]}, "ground_state": {"method": "r²SCAN", "program": "our DFT code", "energy_above_hull_meV_per_atom": 0, "magnetic_order": "none"}, "notes_on_the_results": {"notes": ["VASP then ran HSE06 on two of the defect's structures and on the perfect cell, with the atoms held. Those are the states that were stable in r²SCAN or might become so, and the hybrid hasn't tested any other charge. The valence-band top is the perfect cell's highest level, moved by r²SCAN's step from its k-point to the true top, and the gap of 3.3 eV is HSE06's by our DFT code. These values leave out spin–orbit coupling, which hardly changes the ground state's gap.", "As the Fermi level rises through the gap, the defect's charge goes from +1 to 0. (+1/0) isn't settled: at a charge of 0, the study in r²SCAN, with self-interaction taken out, traps its electron, and the hybrid binds it less than that study does, and by under 0.6 eV if at all, on a structure from that study. It isn't known whether the defect can turn negative.", "Counting from the valence-band top, the study from r²SCAN's energies, in the same gap, has (+1/0) at 2.59 eV. That study's energy at a charge of 0 isn't plain r²SCAN's, whose self-interaction tends to spread a carrier. The trapped electron's energy is taken from its orbital, as calculated in the same structure without that carrier. Not all of that study's levels are settled.", "At a charge of +1, it has 6 Li at 1.91 to 2.27 Å, where O had 6 Li at 1.91 to 2.14 Å and 1 Tl at 2.28 Å (of which 1 Tl is now 2.86 Å away).", "With self-interaction taken out, the study in r²SCAN traps an electron 0.72 eV from the conduction-band bottom, at a charge of 0. Methods can differ by half an eV or more on such a carrier, even on one structure.", "At a charge of −1 the extra electrons spread widely from each of the search's usual starting structures that settled in PBEsol, whose conduction band lies too low. So four distorted starting structures were relaxed again at a k-point where that band lies 0.53 eV higher. None gave a settled structure with those electrons localised in the gap. A DX centre isn't ruled out.", "These further numbers aren't settled. A state at a charge of 0 isn't counted, since a carrier is bound less than in r²SCAN with its self-interaction taken out. If it is counted, then by HSE06's own states, at +1 and 0, (+1/0) lies 0.12 eV below the conduction-band bottom.", "No starting structure put a second electron into the first one's distortion, so a state with two may lie lower than any here, which would deepen its level or add one."], "on_the_method": {"known_error": "Twenty donors' levels were 0.13 eV from measured ones on average, but the eight deeper than 0.1 eV were 0.3 off and the worst 1.2."}}, "run_times": {"this_property": ["Our DFT code, HSE06 single point with band energies (80 atoms, 12 k-points, bands at 2 k-points): 6.7 min on 32 vCPUs (Intel Xeon).", "Our DFT code, r²SCAN single point with band energies (80 atoms, 32 k-points, bands at 4 k-points): 31 s on 16 vCPUs (Intel Xeon).", "Our DFT code, r²SCAN DFPT Γ-point phonons, permittivity and Born charges with their ground state (80 atoms, 16 k-points, further k-points of its own for the field's response): 6.9 min on 16 vCPUs (Intel Xeon).", "pydefect, finite-size charge corrections, 15 runs: 2 to 15 s each on 4 vCPUs, summing to 65 s.", "Its runs, timed or not, include those on the perfect crystal, and the semilocal search for the defect's structures."]}}